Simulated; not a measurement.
{"material": "amorphous SiO₂/largely crystalline HfO₂ with an oxide layer of 75% Be and 25% Sr", "family": "dipole layers between amorphous silica and largely crystalline hafnia", "design": {"dopant": "Be", "codopant": "Sr", "share": 25}, "added_cations_1e14_per_cm2": {"Be": 5.44, "Sr": 1.81}, "method": "Learned potentials made this structure. NEP89 quenched the two films, and PET-MAD relaxed them, and then, with every mass set to 25 u, melted the middle of the stack at 5000 K, held it at 3200 K for 4.5 ps, cooled it to 1400 K in 9 ps and then to 100 K, and relaxed it. r²SCAN at 500 eV (PAW, Γ point, dipole correction) then relaxed it for up to 12 steps, towards 0.12 eV/Å. Atoms tagged 0 stayed where the potentials put them, and those tagged 2 moved as one body. The undoped stacks' and crystalline oxides' values were calculated beforehand in the DFT code, with the same PAW files. A threshold shift is the vacuum step of a blank, which is the same stack with a layer of HfO₂, less this stack's.", "check_against_measurements": "This method missed its check: for six elements, differences between mean shifts were 0.32 V off, where 0.25 was allowed and predicting no change gives 0.44. That supports a large change's direction, and not its size. The other quantities are unchecked. No measured shift was compared for Be. Measured with Sr alone, in other stacks: the most negative of five caps of unknown dose (Kirsch et al., Applied Physics Letters, 2008), whose shifts were 0.25 to 0.6 V in size (Sivasubramani et al., VLSI Symposium 2007).", "limits": "There is no silicon channel, gate metal or fixed charge, and the layer was put at the interface by hand. The potentials have no explicit long-range electrostatics. PET-MAD's energies favour large dipoles more than r²SCAN's do, so it probably exaggerates differences between layers. The slab's free faces can set its gap. The melt's height is fixed by an assumed volume for each oxide, which the added thickness mostly repeats.", "note": "This is one small glass. Its step scatters from glass to glass by 0.6 to 1.2 V, depending on the layer, so only the mean of many is a prediction. A state's shares are as the DFT code divides it among the atoms, and another division would give other shares.", "zero_of_the_shifts": "The blank only adds HfO₂ to HfO₂, which should shift nothing, yet its vacuum step lies 0.26 ± 0.05 V from that of the stack with no layer, for an unknown cause. So the zero of these shifts is unsure by about that much, and those from the blank were mostly more negative than the measured ones.", "threshold_shift_of_all_cells_V": {"mean": -0.321, "standard_error": 0.072, "cells": 128, "mean_from_the_stack_with_no_layer": -0.056}, "r2SCAN": {"vacuum_step_hafnia_less_silica_eV": -2.034, "slab_gap_eV": 3.445, "highest_filled_state_shares": {"O": 0.95, "Si": 0.04, "Hf": 0.0, "Sr": 0.01, "Be": 0.0}, "lowest_empty_state_shares": {"O": 0.4, "Si": 0.0, "Hf": 0.6, "Sr": 0.0, "Be": 0.0}, "threshold_shift_V": 0.031, "largest_force_left_eV_per_angstrom": 0.063, "dopants": {"Be": {"effective_coordination_number": 3.36, "oxygen_bond_angstrom": 1.607, "share_of_its_oxygens_on_Si": 0.65, "share_of_its_oxygens_on_Hf": 0.41}, "Sr": {"effective_coordination_number": 4.36, "oxygen_bond_angstrom": 2.5, "share_of_its_oxygens_on_Si": 0.78, "share_of_its_oxygens_on_Hf": 0.22}}, "Si_O_Si_bridges": 41, "oxygens_on_one_Si": 15, "O_O_bonds": 0}, "structure_from_the_learned_potentials": {"cell_angstrom": [10.5, 10.5, 29.0], "elements": "O O Si O Si Si Si O O O O Si O O O O O O O Si O Si O Si O Si Si O O Si O Si O O O O O Si O O Si O Si Si O O Si O O O O Si Si O O O Si O Si O O O O O O O O Si O Si Si O Hf O O Hf O Hf O O Hf O Hf O O O O O Hf Hf O O Hf O O O O Hf O O Hf O O O O O O O Hf Hf O O O O Hf O Hf O Hf Hf O O Hf Hf Hf O O Hf O O Hf O Hf O O O O Hf O Hf O O O O Sr Be Be Be O O Sr O Be Be Be O O O O O", "tags": "0111000110110110100101010110110110111100010001011111101100011000100111012211111112222121122112112121121111221221212222211222112122222111221121211111111111111111", "positions_angstrom": [[1.367, 3.552, 9.499], [1.227, 5.011, 11.733], [6.842, 4.956, 10.066], [5.728, 2.911, 12.204], [2.68, 0.043, 7.704], [1.785, 3.06, 8.002], [7.221, 2.867, 6.387], [6.494, 9.307, 12.041], [8.968, 9.534, 11.322], [1.906, 1.447, 7.936], [5.708, 8.296, 14.382], [6.783, 9.279, 13.655], [5.672, 4.278, 9.091], [2.439, 10.198, 13.895], [8.313, 8.725, 13.845], [3.459, 10.0, 9.05], [4.21, 4.432, 13.767], [0.466, 3.497, 7.077], [2.461, 7.602, 9.029], [1.048, 2.714, 15.872], [6.526, 1.433, 5.986], [10.265, 8.152, 16.38], [8.234, 2.994, 7.74], [7.496, 10.069, 10.995], [9.153, 5.465, 7.01], [7.253, 2.637, 11.788], [9.938, 2.218, 13.202], [6.089, 9.77, 7.22], [7.434, 1.136, 11.27], [3.353, 0.737, 14.769], [8.081, 5.749, 9.328], [10.385, 8.806, 11.246], [0.416, 2.461, 11.909], [5.876, 3.805, 6.6], [0.136, 2.788, 14.514], [10.224, 7.178, 11.549], [6.304, 5.83, 11.303], [1.533, 3.504, 11.17], [10.291, 7.312, 8.323], [7.688, 7.738, 7.798], [4.943, 3.433, 7.911], [0.469, 1.937, 17.21], [8.811, 6.591, 8.131], [9.366, 3.856, 6.857], [3.839, 0.305, 6.556], [3.729, 8.38, 11.146], [5.399, 0.698, 6.952], [3.041, 3.144, 11.716], [10.3, 5.775, 13.884], [9.399, 0.706, 13.9], [4.892, 6.08, 15.937], [0.651, 6.26, 12.596], [8.088, 0.933, 15.0], [5.242, 8.067, 9.01], [7.683, 3.687, 10.671], [1.163, 4.33, 16.109], [3.756, 8.474, 9.581], [8.5, 3.417, 5.468], [6.584, 8.789, 8.388], [4.112, 1.696, 13.717], [1.834, 7.287, 13.061], [1.533, 9.385, 7.407], [3.312, 3.668, 7.701], [7.314, 9.8, 9.436], [6.64, 4.117, 17.811], [0.505, 9.265, 9.8], [5.182, 1.82, 8.143], [1.694, 8.736, 13.949], [8.305, 0.077, 16.382], [4.252, 3.075, 12.879], [1.046, 8.33, 8.586], [0.477, 9.35, 12.692], [8.451, 9.707, 21.998], [4.953, 0.642, 23.525], [8.02, 2.364, 15.735], [1.555, 0.317, 18.183], [10.236, 4.625, 18.262], [4.974, 5.493, 18.096], [8.408, 9.373, 19.823], [5.04, 9.464, 19.801], [10.214, 2.97, 19.359], [10.199, 5.575, 21.716], [1.447, 4.456, 22.002], [3.201, 0.319, 21.713], [3.2, 5.566, 21.707], [0.252, 8.842, 14.944], [10.201, 0.324, 21.705], [4.956, 1.658, 19.707], [1.615, 5.407, 17.946], [6.701, 7.042, 23.098], [1.449, 0.641, 23.526], [8.677, 8.033, 16.597], [4.352, 8.102, 16.083], [1.446, 3.083, 23.476], [3.295, 4.201, 17.882], [3.305, 6.799, 17.689], [4.946, 3.084, 23.48], [8.311, 5.338, 18.018], [3.199, 3.04, 21.52], [4.898, 6.93, 19.622], [6.674, 2.774, 19.346], [8.448, 5.895, 23.532], [6.459, 1.414, 17.743], [1.605, 4.228, 19.821], [1.461, 9.522, 19.853], [1.322, 1.67, 19.635], [10.2, 8.298, 21.519], [6.7, 8.296, 21.515], [6.702, 8.084, 19.367], [10.201, 7.045, 23.104], [4.95, 5.893, 23.521], [0.408, 6.666, 16.527], [10.201, 3.048, 21.518], [8.339, 4.147, 19.869], [3.201, 7.04, 23.095], [3.2, 8.292, 21.511], [10.202, 1.791, 23.1], [6.702, 0.323, 21.708], [6.701, 1.789, 23.103], [3.242, 2.857, 19.432], [8.867, 4.946, 16.049], [8.452, 0.641, 23.526], [1.45, 9.706, 21.997], [3.201, 1.789, 23.104], [10.133, 8.259, 19.473], [4.982, 4.193, 19.825], [8.45, 8.336, 23.471], [3.142, 8.018, 19.391], [4.95, 8.334, 23.469], [8.452, 3.083, 23.473], [4.95, 4.452, 22.001], [6.701, 5.571, 21.71], [8.451, 4.458, 22.003], [3.214, 1.388, 17.971], [8.625, 1.94, 18.671], [6.7, 6.609, 17.966], [1.452, 8.335, 23.47], [4.952, 9.706, 21.997], [3.23, 9.333, 17.854], [4.911, 0.247, 18.137], [1.452, 5.894, 23.527], [8.735, 6.883, 19.32], [6.695, 3.044, 21.522], [1.316, 6.977, 19.312], [7.909, 6.132, 13.303], [7.775, 3.938, 15.49], [7.682, 9.186, 16.772], [5.243, 4.934, 14.883], [6.687, 4.562, 14.66], [0.258, 9.16, 17.602], [4.359, 6.736, 12.489], [4.302, 10.422, 15.825], [10.379, 5.356, 15.528], [7.959, 1.437, 17.311], [9.703, 9.509, 13.761], [8.449, 2.846, 12.944], [2.318, 1.775, 15.509], [6.813, 0.331, 14.211], [2.748, 8.088, 15.101], [6.252, 9.096, 17.487]]}, "structure_after_r2SCAN": {"cell_angstrom": [10.5, 10.5, 29.0], "elements": "O O Si O Si Si Si O O O O Si O O O O O O O Si O Si O Si O Si Si O O Si O Si O O O O O Si O O Si O Si Si O O Si O O O O Si Si O O O Si O Si O O O O O O O O Si O Si Si O Hf O O Hf O Hf O O Hf O Hf O O O O O Hf Hf O O Hf O O O O Hf O O Hf O O O O O O O Hf Hf O O O O Hf O Hf O Hf Hf O O Hf Hf Hf O O Hf O O Hf O Hf O O O O Hf O Hf O O O O Sr Be Be Be O O Sr O Be Be Be O O O O O", "tags": "0111000110110110100101010110110110111100010001011111101100011000100111012211111112222121122112112121121111221221212222211222112122222111221121211111111111111111", "positions_angstrom": [[1.367, 3.552, 9.499], [1.4, 4.938, 11.706], [6.877, 4.911, 10.05], [5.847, 2.765, 12.08], [2.68, 0.043, 7.704], [1.785, 3.06, 8.002], [7.221, 2.867, 6.387], [6.497, 9.379, 12.019], [8.92, 9.246, 11.28], [1.906, 1.447, 7.936], [5.817, 8.274, 14.289], [6.863, 9.297, 13.605], [5.672, 4.278, 9.091], [2.562, 10.164, 13.635], [8.389, 8.744, 13.818], [3.459, 10.0, 9.05], [4.336, 4.411, 13.575], [0.466, 3.497, 7.077], [2.461, 7.602, 9.029], [1.172, 2.691, 15.704], [6.526, 1.433, 5.986], [10.495, 8.141, 16.202], [8.234, 2.994, 7.74], [7.562, 10.025, 10.976], [9.153, 5.465, 7.01], [7.393, 2.589, 11.694], [10.035, 2.199, 13.071], [6.089, 9.77, 7.22], [7.738, 1.083, 11.264], [3.435, 0.664, 14.58], [8.081, 5.749, 9.328], [10.4, 8.692, 11.178], [0.539, 2.391, 11.811], [5.876, 3.805, 6.6], [0.252, 2.762, 14.373], [10.337, 7.064, 11.419], [6.38, 5.736, 11.335], [1.645, 3.443, 11.116], [10.291, 7.312, 8.323], [7.688, 7.738, 7.798], [4.943, 3.433, 7.911], [0.596, 2.023, 17.094], [8.811, 6.591, 8.131], [9.366, 3.856, 6.857], [3.839, 0.305, 6.556], [3.748, 8.385, 11.142], [5.399, 0.698, 6.952], [3.172, 3.063, 11.565], [10.416, 5.743, 13.758], [9.502, 0.689, 13.729], [5.038, 6.06, 15.708], [0.773, 6.2, 12.478], [8.246, 0.92, 14.873], [5.242, 8.067, 9.01], [7.745, 3.613, 10.536], [1.376, 4.3, 15.882], [3.756, 8.474, 9.581], [8.5, 3.417, 5.468], [6.584, 8.789, 8.388], [4.169, 1.731, 13.646], [1.928, 7.255, 12.914], [1.533, 9.385, 7.407], [3.312, 3.668, 7.701], [7.314, 9.8, 9.436], [6.893, 4.131, 17.511], [0.505, 9.265, 9.8], [5.182, 1.82, 8.143], [1.8, 8.718, 13.742], [8.565, 0.053, 16.226], [4.373, 3.037, 12.723], [1.046, 8.33, 8.586], [0.529, 9.303, 12.554], [8.696, 9.763, 21.721], [5.198, 0.699, 23.248], [8.236, 2.34, 15.619], [1.79, 0.366, 17.929], [10.454, 4.664, 18.026], [5.195, 5.518, 17.812], [8.647, 9.429, 19.545], [5.285, 9.508, 19.564], [10.446, 2.991, 19.092], [10.443, 5.631, 21.439], [1.691, 4.512, 21.725], [3.446, 0.375, 21.436], [3.444, 5.623, 21.43], [0.382, 8.84, 14.768], [10.446, 0.38, 21.428], [5.196, 1.696, 19.47], [1.84, 5.41, 17.702], [6.945, 7.099, 22.821], [1.693, 0.697, 23.249], [8.922, 8.006, 16.529], [4.447, 8.139, 15.913], [1.691, 3.14, 23.199], [3.526, 4.198, 17.61], [3.484, 6.8, 17.459], [5.19, 3.141, 23.203], [8.533, 5.394, 17.795], [3.443, 3.097, 21.243], [5.109, 6.975, 19.337], [6.906, 2.812, 19.084], [8.692, 5.951, 23.255], [6.694, 1.419, 17.512], [1.849, 4.264, 19.547], [1.706, 9.566, 19.587], [1.578, 1.704, 19.399], [10.444, 8.354, 21.242], [6.944, 8.352, 21.238], [6.922, 8.102, 19.113], [10.445, 7.101, 22.827], [5.195, 5.95, 23.244], [0.616, 6.647, 16.306], [10.446, 3.104, 21.241], [8.556, 4.192, 19.596], [3.445, 7.096, 22.818], [3.445, 8.349, 21.234], [10.446, 1.848, 22.823], [6.946, 0.38, 21.431], [6.946, 1.846, 22.826], [3.483, 2.881, 19.171], [9.024, 4.943, 15.832], [8.696, 0.698, 23.249], [1.694, 9.763, 21.72], [3.445, 1.846, 22.827], [10.332, 8.285, 19.213], [5.23, 4.233, 19.546], [8.694, 8.393, 23.194], [3.328, 8.029, 19.151], [5.194, 8.391, 23.192], [8.697, 3.139, 23.196], [5.194, 4.508, 21.724], [6.946, 5.627, 21.433], [8.695, 4.515, 21.726], [3.463, 1.395, 17.742], [8.831, 1.928, 18.51], [6.914, 6.627, 17.716], [1.697, 8.391, 23.193], [5.196, 9.762, 21.72], [3.48, 9.328, 17.619], [5.159, 0.265, 17.923], [1.697, 5.95, 23.25], [8.921, 6.918, 19.145], [6.94, 3.101, 21.246], [1.514, 7.001, 19.063], [8.005, 6.068, 13.319], [7.873, 3.891, 15.431], [7.919, 9.174, 16.59], [5.356, 4.869, 14.709], [6.782, 4.433, 14.557], [0.538, 9.174, 17.362], [4.461, 6.743, 12.468], [4.431, 10.36, 15.581], [10.541, 5.326, 15.33], [8.208, 1.422, 17.145], [9.796, 9.485, 13.648], [8.577, 2.893, 12.838], [2.311, 1.545, 15.425], [6.911, 0.345, 14.176], [2.857, 8.094, 14.912], [6.488, 9.123, 17.266]]}, "run_times": ["melt and quench of 2 cells with the learned potential PET-MAD, 64 runs (160 atoms): 2,404 to 5,234 s each on 4 vCPUs (AMD EPYC, Intel Xeon).", "r²SCAN relaxation, 128 runs (160 atoms): 104 to 851 s each on 16 vCPUs (AMD EPYC, Intel Xeon).", "HSE06 single point, 4 runs (160 atoms): 372 to 573 s each on 16 vCPUs (AMD EPYC, Intel Xeon)."]}